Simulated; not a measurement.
{"material": "ScAl₃ on GaAs(001)", "family": "metallic compounds on III–V and II–VI semiconductors", "design": {"semiconductor": "GaAs", "face": "(001)", "contact": "ScAl3"}, "name": "ScAl₃ on GaAs(001)", "semiconductor": "GaAs", "semiconductor_face": "(001)", "contact": "ScAl3", "contact_structure": "Cu₃Au type", "contact_space_group": "Pm-3m", "spin": "none, so any magnetic order is left out", "terminating_element": null, "segregated_element": null, "method": "Periodic cells of alternating semiconductor and contact, each with two interfaces and its own orientation of the contact, which takes the strain. The learned potential PET-MAD chose each cell's endings and arrangement. Our DFT code then relaxed all but the semiconductor's middle in r²SCAN (PAW, 480 eV). A barrier joins r²SCAN's Fermi level to the bulk's HSE06 band edges through the electrostatic potential in that middle, with spin–orbit coupling in the valence edge. It and the interface energy are means of the cell's two interfaces. The interface energy is against the bulk semiconductor and the strained contact, whose strain energy is the learned potential's, at the chemical potentials given, which are in the middle of any range that is left free, and against the pure element for any added atoms. That with no reservoir has each cell at the potentials that favour it least, of those that the two crystals allow. A relaxation has settled once its forces are under 0.12 eV/Å and the next step promises under 0.03 eV, or once they are under 0.35 eV/Å and two steps have gained under 0.03 eV.", "check_against_measurements": {"summary": "This method failed its comparison with measurements on such contacts. Against 47 published barriers of cleanly laid contacts on III–V crystals, nearly all pure metals and two on an antimony-covered face, it was 0.30 eV off (root mean square), and 0.19 eV too low on average. The difference between two contacts on one crystal was 0.22 eV off, which is worse than the 0.17 eV of predicting none, though the difference between two semiconductors under one metal did beat that. These compounds, the ordered alloys and interface energies are unchecked. So these values are this method's, and aren't known to be a real contact's.", "properties": {}}, "notes": ["arsenic's chemical potential is against its layers as r²SCAN relaxed them, which lie much further apart than in grey arsenic", "every interface is clean and at 0 K; the search lets the outer 3 to 4 Å of each crystal mix, which for a reactive metal can take up most or all of the contact, as that may be only 11 Å thick", "the search is short and can miss the lowest arrangement, and the barriers have no image lowering or band bending", "the k-mesh is shifted to leave out the zone's centre, so states at a band's very edge aren't sampled; a negative barrier means that the Fermi level lies in the band, and its size is rough", "VASP supplied the band edges' small steps from the k-mesh to the true extrema, and the spin–orbit shift"], "caution": "Some of these results are doubtful; see the notes after them.", "electron_barrier_eV": 0.56, "hole_barrier_eV": 0.66, "hse06_band_gap_eV": 1.23, "interface_energy_J_per_m2": 0.41, "interface_energy_with_no_reservoir_J_per_m2": 1.37, "values_are": "means over the cells", "cells_without_a_result": 0, "barrier_standard_error_eV": 0.13, "barrier_standard_error_is": "from these cells' scatter", "chemical_potentials_against_the_elements_eV": {"Ga": -0.45, "As": -0.45, "Sc": -0.98, "Al": -0.33}, "cells": [{"contact_face": "(100)", "contact_strains_percent": [-1.9, -1.9], "area_angstrom2": 64.3, "formula": "Al38As37Ga32Sc18", "electron_barrier_eV": 0.69, "hole_barrier_eV": 0.53, "interface_energy_J_per_m2": 0.29, "rough_electron_barriers_at_the_semiconductors_upper_and_lower_faces_from_the_field_in_its_middle_eV": [0.83, 0.55], "k_mesh": [4, 4, 1], "largest_force_eV_per_angstrom": 0.117, "relaxation_settled": true, "thickest_mixed_layer_angstrom": 2.5, "contact_atoms": 56, "contact_atoms_over_3.6_angstrom_from_the_semiconductors": 32, "structure_from_the_learned_potential": {"lattice_angstrom": [[8.019, 0.0, 0.0], [0.0, 8.019, 0.0], [-2.32, 2.001, 39.487]], "species": ["Al", "Al", "Al", "Al", "Al", "Al", "Al", "Al", "Al", "As", "Al", "Sc", "Sc", "Sc", "Sc", "Al", "As", "Ga", "As", "As", "Sc", "Sc", "Ga", "Ga", "Ga", "As", "As", "As", "As", "Ga", "Ga", "Ga", "Ga", "As", "As", "As", "As", "Ga", "Ga", "Ga", "Ga", "As", "As", "As", "As", "Ga", "Ga", "Ga", "Ga", "As", "As", "As", "As", "Ga", "Ga", "Ga", "Ga", "As", "As", "As", "As", "Ga", "Ga", "Ga", "Ga", "As", "As", "As", "As", "Ga", "Ga", "Ga", "Ga", "As", "As", "As", "As", "Ga", "Ga", "Ga", "Ga", "As", "As", "As", "As", "Sc", "Sc", "Sc", "Sc", "Al", "Al", "Al", "As", "Al", "Al", "Al", "Al", "Al", "Al", "Al", "Al", "Sc", "Sc", "Sc", "Sc", "Al", "Al", "Al", "Al", "Al", "Al", "Al", "Al", "Al", "Al", "Al", "Al", "Sc", "Sc", "Sc", "Sc", "Al", "Al", "Al", "Al"], "cartesian_positions_angstrom": [[6.317, 4.062, -15.747], [6.316, 7.964, -15.749], [4.256, 2.002, -15.728], [0.335, 2.004, -15.701], [0.341, 6.014, -15.686], [2.318, 0.006, -15.664], [2.318, 4.003, -15.663], [4.283, 6.013, -15.658], [2.382, 6.018, -13.692], [6.507, 2.008, -13.7], [6.26, 6.014, -13.678], [0.245, 4.084, -13.609], [0.241, 7.949, -13.609], [4.433, 0.122, -13.564], [4.432, 3.886, -13.563], [2.234, 2.005, -13.554], [4.18, 6.012, -11.597], [0.152, 2.011, -11.607], [4.016, 2.005, -11.51], [0.231, 6.015, -11.496], [2.243, 0.034, -11.155], [2.243, 3.976, -11.153], [6.174, 1.999, -10.077], [6.171, 6.01, -9.996], [1.913, 6.014, -9.329], [6.021, 0.01, -8.596], [6.021, 3.988, -8.595], [1.987, 3.774, -8.48], [1.987, 0.235, -8.48], [4.04, 8.019, -7.108], [4.041, 4.004, -7.108], [7.972, 0.008, -7.089], [7.971, 3.994, -7.088], [4.013, 6.011, -5.688], [4.025, 2.001, -5.676], [8.015, 6.011, -5.68], [8.007, 2.001, -5.658], [6.015, 2.005, -4.253], [6.015, 6.015, -4.253], [2.005, 2.005, -4.253], [2.005, 6.015, -4.253], [6.015, 4.01, -2.835], [6.015, 0.0, -2.835], [2.005, 4.01, -2.835], [2.005, 0.0, -2.835], [0.0, 0.0, -1.418], [0.0, 4.01, -1.418], [4.01, 0.0, -1.418], [4.01, 4.01, -1.418], [0.0, 2.005, 0.0], [0.0, 6.015, 0.0], [4.01, 2.005, 0.0], [4.01, 6.015, 0.0], [2.005, 6.015, 1.418], [2.005, 2.005, 1.418], [6.015, 6.015, 1.418], [6.015, 2.005, 1.418], [2.005, 0.0, 2.835], [2.005, 4.01, 2.835], [6.015, 0.0, 2.835], [6.015, 4.01, 2.835], [4.01, 4.01, 4.253], [4.01, 0.0, 4.253], [8.019, 4.01, 4.253], [8.019, 0.0, 4.253], [4.008, 6.004, 5.667], [4.008, 2.015, 5.667], [8.018, 6.01, 5.674], [8.018, 2.009, 5.674], [6.008, 6.005, 7.096], [6.008, 2.021, 7.096], [2.008, 6.004, 7.096], [2.008, 2.02, 7.096], [5.999, 8.021, 8.478], [2.019, 8.021, 8.478], [6.029, 4.012, 8.55], [1.984, 4.011, 8.55], [-0.0, 0.004, 9.843], [4.009, 8.021, 9.917], [4.006, 4.011, 9.937], [-0.004, 4.01, 10.026], [8.012, 6.142, 11.372], [8.009, 1.882, 11.373], [3.999, 6.034, 11.488], [3.998, 1.991, 11.488], [6.076, 5.925, 13.271], [1.925, 5.925, 13.276], [6.074, 2.091, 13.274], [1.925, 2.092, 13.275], [3.999, 8.017, 13.383], [8.011, 8.018, 13.403], [4.0, 4.008, 13.455], [8.006, 4.007, 13.794], [5.986, 8.017, 15.359], [2.01, 8.018, 15.36], [3.999, 6.035, 15.419], [3.999, 1.983, 15.42], [8.009, 6.048, 15.51], [8.009, 1.972, 15.512], [5.952, 4.008, 15.532], [2.044, 4.008, 15.534], [6.004, 6.027, 17.552], [6.004, 1.987, 17.551], [1.996, 6.028, 17.552], [1.995, 1.986, 17.552], [8.01, 8.016, 17.592], [8.01, 4.008, 17.573], [4.002, 8.017, 17.512], [4.001, 4.007, 17.587], [5.998, 8.016, 19.635], [6.003, 4.006, 19.631], [1.998, 8.015, 19.636], [1.989, 4.006, 19.63], [8.009, 6.013, 19.637], [8.009, 2.002, 19.637], [4.001, 6.009, 19.626], [4.001, 2.006, 19.626], [6.006, 6.008, 21.72], [6.006, 2.004, 21.721], [1.994, 6.004, 21.715], [1.994, 2.007, 21.713], [8.015, 8.016, 21.734], [8.015, 4.006, 21.696], [4.0, 8.016, 21.68], [4.006, 4.006, 21.698]]}, "structure_relaxed_in_r2scan": {"lattice_angstrom": [[8.019, 0.0, 0.0], [0.0, 8.019, 0.0], [-2.306, 2.006, 39.462]], "species": ["Al", "Al", "Al", "Al", "Al", "Al", "Al", "Al", "Al", "As", "Al", "Sc", "Sc", "Sc", "Sc", "Al", "As", "Ga", "As", "As", "Sc", "Sc", "Ga", "Ga", "Ga", "As", "As", "As", "As", "Ga", "Ga", "Ga", "Ga", "As", "As", "As", "As", "Ga", "Ga", "Ga", "Ga", "As", "As", "As", "As", "Ga", "Ga", "Ga", "Ga", "As", "As", "As", "As", "Ga", "Ga", "Ga", "Ga", "As", "As", "As", "As", "Ga", "Ga", "Ga", "Ga", "As", "As", "As", "As", "Ga", "Ga", "Ga", "Ga", "As", "As", "As", "As", "Ga", "Ga", "Ga", "Ga", "As", "As", "As", "As", "Sc", "Sc", "Sc", "Sc", "Al", "Al", "Al", "As", "Al", "Al", "Al", "Al", "Al", "Al", "Al", "Al", "Sc", "Sc", "Sc", "Sc", "Al", "Al", "Al", "Al", "Al", "Al", "Al", "Al", "Al", "Al", "Al", "Al", "Sc", "Sc", "Sc", "Sc", "Al", "Al", "Al", "Al"], "cartesian_positions_angstrom": [[6.31, 4.057, -15.753], [6.31, 7.968, -15.754], [4.239, 2.003, -15.732], [0.318, 2.003, -15.71], [0.326, 6.013, -15.687], [2.3, -0.001, -15.671], [2.3, 4.006, -15.671], [4.278, 6.012, -15.662], [2.366, 6.013, -13.702], [6.458, 2.003, -13.69], [6.256, 6.012, -13.706], [0.23, 4.064, -13.611], [0.23, 7.961, -13.611], [4.418, 0.12, -13.569], [4.417, 3.885, -13.569], [2.234, 2.002, -13.581], [4.232, 6.012, -11.646], [0.187, 2.004, -11.64], [4.01, 2.002, -11.483], [0.226, 6.013, -11.534], [2.244, 0.001, -11.165], [2.244, 4.003, -11.165], [6.205, 2.001, -10.1], [6.181, 6.011, -9.99], [1.915, 6.013, -9.276], [6.032, 0.021, -8.589], [6.032, 3.982, -8.589], [1.988, 3.761, -8.479], [1.988, 0.246, -8.479], [4.039, 8.023, -7.114], [4.039, 4.002, -7.114], [7.979, 0.006, -7.086], [7.979, 3.999, -7.086], [4.017, 6.013, -5.692], [4.028, 2.003, -5.675], [8.014, 6.013, -5.676], [8.008, 2.003, -5.656], [6.015, 2.005, -4.253], [6.015, 6.015, -4.253], [2.005, 2.005, -4.253], [2.005, 6.015, -4.253], [6.015, 4.01, -2.835], [6.015, 0.0, -2.835], [2.005, 4.01, -2.835], [2.005, 0.0, -2.835], [0.0, 0.0, -1.418], [0.0, 4.01, -1.418], [4.01, 0.0, -1.418], [4.01, 4.01, -1.418], [0.0, 2.005, 0.0], [0.0, 6.015, 0.0], [4.01, 2.005, 0.0], [4.01, 6.015, 0.0], [2.005, 6.015, 1.418], [2.005, 2.005, 1.418], [6.015, 6.015, 1.418], [6.015, 2.005, 1.418], [2.005, 0.0, 2.835], [2.005, 4.01, 2.835], [6.015, 0.0, 2.835], [6.015, 4.01, 2.835], [4.01, 4.01, 4.253], [4.01, 0.0, 4.253], [8.019, 4.01, 4.253], [8.019, 0.0, 4.253], [4.008, 6.003, 5.665], [4.008, 2.017, 5.665], [8.018, 6.009, 5.671], [8.018, 2.011, 5.671], [6.009, 6.001, 7.091], [6.009, 2.022, 7.091], [2.008, 6.001, 7.091], [2.008, 2.021, 7.091], [5.989, 8.021, 8.465], [2.027, 8.021, 8.466], [6.031, 4.011, 8.548], [1.984, 4.011, 8.549], [-0.002, 0.003, 9.812], [4.008, 8.022, 9.93], [4.007, 4.012, 9.956], [-0.002, 4.012, 10.042], [8.013, 6.165, 11.363], [8.013, 1.86, 11.362], [4.003, 6.042, 11.493], [4.003, 1.984, 11.494], [6.088, 5.909, 13.281], [1.919, 5.911, 13.281], [6.088, 2.111, 13.281], [1.918, 2.108, 13.282], [4.003, 8.02, 13.446], [8.011, 8.019, 13.472], [4.001, 4.01, 13.577], [8.015, 4.01, 13.718], [5.981, 8.02, 15.401], [2.024, 8.019, 15.402], [4.002, 6.043, 15.455], [4.002, 1.978, 15.455], [8.011, 6.047, 15.53], [8.011, 1.973, 15.53], [5.946, 4.01, 15.586], [2.058, 4.01, 15.583], [6.004, 6.032, 17.567], [6.004, 1.987, 17.567], [1.998, 6.03, 17.567], [1.999, 1.989, 17.567], [8.012, 8.019, 17.566], [8.01, 4.01, 17.577], [4.001, 8.019, 17.532], [4.003, 4.01, 17.586], [6.004, 8.019, 19.638], [6.005, 4.009, 19.644], [1.996, 8.019, 19.643], [1.993, 4.009, 19.644], [8.012, 6.012, 19.634], [8.012, 2.007, 19.633], [4.0, 6.011, 19.622], [4.0, 2.008, 19.622], [6.011, 6.02, 21.706], [6.011, 1.999, 21.706], [1.989, 6.014, 21.712], [1.989, 2.004, 21.712], [8.011, 8.019, 21.708], [8.008, 4.009, 21.693], [3.996, 8.019, 21.685], [4.007, 4.009, 21.685]]}}, {"contact_face": "(100)", "contact_strains_percent": [-1.9, -1.9], "area_angstrom2": 80.4, "formula": "Al46As45Ga40Sc23", "electron_barrier_eV": 0.43, "hole_barrier_eV": 0.79, "interface_energy_J_per_m2": 0.53, "k_mesh": [4, 4, 1], "largest_force_eV_per_angstrom": 0.066, "relaxation_settled": true, "thickest_mixed_layer_angstrom": 2.8, "contact_atoms": 69, "contact_atoms_over_3.6_angstrom_from_the_semiconductors": 46, "structure_from_the_learned_potential": {"lattice_angstrom": [[4.01, 8.019, 0.0], [-8.019, 4.01, 0.0], [-3.851, 0.55, 39.054]], "species": ["Al", "Al", "Al", "Al", "Al", "Al", "Al", "Al", "Al", "Al", "Al", "Sc", "Al", "Sc", "As", "Sc", "Sc", "Sc", "As", "As", "As", "As", "Ga", "Ga", "Sc", "Sc", "Ga", "Ga", "Ga", "As", "As", "As", "As", "As", "Ga", "Ga", "Ga", "Ga", "Ga", "As", "As", "As", "As", "As", "Ga", "Ga", "Ga", "Ga", "Ga", "As", "As", "As", "As", "As", "Ga", "Ga", "Ga", "Ga", "Ga", "As", "As", "As", "As", "As", "Ga", "Ga", "Ga", "Ga", "Ga", "As", "As", "As", "As", "As", "Ga", "Ga", "Ga", "Ga", "Ga", "As", "As", "As", "As", "As", "Ga", "Ga", "Ga", "Ga", "Ga", "As", "As", "As", "As", "As", "Ga", "Ga", "Ga", "Ga", "Sc", "Ga", "As", "As", "As", "As", "As", "Sc", "Al", "Sc", "Sc", "Al", "Sc", "Sc", "Al", "Al", "Al", "Al", "Al", "Al", "Al", "Al", "Al", "Al", "Al", "Al", "Sc", "Sc", "Sc", "Sc", "Sc", "Al", "Al", "Al", "Al", "Al", "Al", "Al", "Al", "Al", "Al", "Al", "Al", "Al", "Al", "Al", "Sc", "Sc", "Sc", "Sc", "Sc", "Al", "Al", "Al", "Al", "Al"], "cartesian_positions_angstrom": [[-2.479, 2.872, -15.283], [0.796, 5.336, -15.28], [1.179, 8.119, -15.291], [-4.08, 11.718, -15.236], [-5.259, 3.276, -15.221], [0.368, 2.484, -15.2], [-4.447, 8.882, -15.21], [-1.56, 8.522, -15.166], [-2.024, 5.736, -15.163], [-4.832, 6.091, -15.129], [-3.075, 7.352, -13.195], [-2.972, 10.167, -13.152], [-6.523, 4.902, -13.132], [-1.374, 1.223, -13.094], [-0.968, 4.359, -13.099], [-3.699, 4.31, -13.069], [1.882, 3.802, -13.009], [0.002, 6.983, -12.98], [2.543, 6.364, -12.08], [-3.608, 1.902, -11.658], [-4.344, 6.257, -11.262], [0.188, 2.312, -11.21], [-1.526, 8.486, -11.202], [-5.923, 3.127, -10.894], [-1.789, 5.761, -10.492], [-4.096, 8.783, -10.274], [1.01, 6.182, -10.092], [-1.942, 1.965, -9.833], [-6.134, 6.081, -9.518], [-1.988, 7.8, -8.671], [1.978, 7.933, -8.552], [-1.993, 4.016, -8.525], [-5.966, 3.897, -8.526], [1.959, 4.241, -8.455], [-0.022, 8.075, -7.143], [3.983, 7.954, -7.126], [-3.957, 3.97, -7.089], [-3.961, 8.032, -7.096], [-0.071, 4.032, -7.02], [-4.02, 1.998, -5.663], [-4.009, 6.005, -5.706], [-3.99, 10.01, -5.662], [0.012, 1.968, -5.699], [-0.016, 6.065, -5.677], [2.005, 6.015, -4.253], [-2.005, 2.005, -4.253], [-2.005, 6.015, -4.253], [-2.005, 10.024, -4.253], [-6.015, 6.015, -4.253], [2.005, 8.019, -2.835], [-2.005, 4.01, -2.835], [-2.005, 8.019, -2.835], [-6.015, 4.01, -2.835], [2.005, 4.01, -2.835], [-4.01, 8.019, -1.418], [4.01, 8.019, -1.418], [0.0, 4.01, -1.418], [0.0, 8.019, -1.418], [-4.01, 4.01, -1.418], [-4.01, 10.024, 0.0], [0.0, 2.005, 0.0], [0.0, 6.015, 0.0], [-4.01, 2.005, 0.0], [-4.01, 6.015, 0.0], [-2.005, 6.015, 1.418], [-2.005, 10.024, 1.418], [-6.015, 6.015, 1.418], [2.005, 6.015, 1.418], [-2.005, 2.005, 1.418], [-2.005, 8.019, 2.835], [-6.015, 4.01, 2.835], [2.005, 4.01, 2.835], [2.005, 8.019, 2.835], [-2.005, 4.01, 2.835], [0.0, 4.01, 4.253], [0.0, 8.019, 4.253], [-4.01, 4.01, 4.253], [-4.01, 8.019, 4.253], [0.0, 0.0, 4.253], [0.032, 6.006, 5.681], [-4.02, 2.004, 5.675], [-4.057, 6.023, 5.676], [-4.011, 10.014, 5.669], [0.043, 2.019, 5.698], [-2.023, 6.024, 7.002], [-1.988, 2.007, 7.043], [-2.022, 10.05, 7.093], [2.04, 5.965, 7.129], [-6.002, 6.018, 7.212], [-2.176, 4.019, 8.401], [-2.088, 8.004, 8.42], [2.169, 8.003, 8.482], [-6.113, 4.008, 8.621], [1.995, 4.041, 8.7], [0.106, 7.96, 9.622], [-0.22, 4.089, 9.76], [-4.085, 3.889, 9.935], [-0.031, 0.036, 10.176], [-2.317, 8.007, 11.003], [-5.59, 8.468, 11.159], [-0.04, 9.804, 11.232], [-0.094, 6.061, 11.287], [-0.396, 2.329, 11.516], [-3.715, 5.687, 11.542], [-3.844, 10.289, 11.971], [-1.823, 4.382, 13.148], [-2.39, 1.451, 13.276], [1.584, 6.53, 13.35], [-7.593, 4.696, 13.385], [0.986, 3.659, 13.438], [-1.394, 9.951, 13.463], [-4.218, 7.606, 13.471], [-4.727, 4.706, 13.597], [-1.406, 7.167, 13.65], [-3.444, 3.053, 15.381], [-0.696, 2.629, 15.411], [-0.255, 5.427, 15.429], [0.143, 8.289, 15.46], [-5.905, 6.25, 15.474], [-3.065, 5.845, 15.487], [2.896, 7.845, 15.566], [-5.467, 9.051, 15.569], [-6.323, 3.457, 15.624], [-2.695, 8.67, 15.638], [-1.043, 9.88, 17.613], [0.519, 1.066, 17.614], [-1.878, 4.24, 17.576], [-4.302, 7.437, 17.636], [1.306, 6.654, 17.6], [-1.48, 7.06, 17.573], [-3.891, 10.269, 17.651], [-2.268, 1.442, 17.57], [-4.683, 4.648, 17.598], [0.92, 3.851, 17.566], [-2.678, 8.667, 19.673], [2.924, 7.863, 19.682], [-3.479, 3.066, 19.676], [-5.893, 6.249, 19.68], [-0.27, 5.44, 19.668], [0.13, 8.258, 19.67], [-6.299, 3.451, 19.678], [-0.688, 2.643, 19.682], [-3.062, 5.856, 19.669], [2.527, 5.057, 19.683], [-1.058, 9.883, 21.725], [0.531, 1.056, 21.756], [-1.875, 4.239, 21.764], [-4.304, 7.445, 21.724], [1.324, 6.645, 21.753], [-1.483, 7.064, 21.72], [-3.881, 10.259, 21.738], [-2.274, 1.43, 21.819], [-4.686, 4.658, 21.795], [0.926, 3.86, 21.804]]}, "structure_relaxed_in_r2scan": {"lattice_angstrom": [[4.01, 8.019, 0.0], [-8.019, 4.01, 0.0], [-3.83, 0.558, 39.009]], "species": ["Al", "Al", "Al", "Al", "Al", "Al", "Al", "Al", "Al", "Al", "Al", "Sc", "Al", "Sc", "As", "Sc", "Sc", "Sc", "As", "As", "As", "As", "Ga", "Ga", "Sc", "Sc", "Ga", "Ga", "Ga", "As", "As", "As", "As", "As", "Ga", "Ga", "Ga", "Ga", "Ga", "As", "As", "As", "As", "As", "Ga", "Ga", "Ga", "Ga", "Ga", "As", "As", "As", "As", "As", "Ga", "Ga", "Ga", "Ga", "Ga", "As", "As", "As", "As", "As", "Ga", "Ga", "Ga", "Ga", "Ga", "As", "As", "As", "As", "As", "Ga", "Ga", "Ga", "Ga", "Ga", "As", "As", "As", "As", "As", "Ga", "Ga", "Ga", "Ga", "Ga", "As", "As", "As", "As", "As", "Ga", "Ga", "Ga", "Ga", "Sc", "Ga", "As", "As", "As", "As", "As", "Sc", "Al", "Sc", "Sc", "Al", "Sc", "Sc", "Al", "Al", "Al", "Al", "Al", "Al", "Al", "Al", "Al", "Al", "Al", "Al", "Sc", "Sc", "Sc", "Sc", "Sc", "Al", "Al", "Al", "Al", "Al", "Al", "Al", "Al", "Al", "Al", "Al", "Al", "Al", "Al", "Al", "Sc", "Sc", "Sc", "Sc", "Sc", "Al", "Al", "Al", "Al", "Al"], "cartesian_positions_angstrom": [[-2.503, 2.886, -15.292], [0.791, 5.341, -15.27], [1.181, 8.127, -15.262], [-4.103, 11.745, -15.197], [-5.271, 3.299, -15.215], [0.342, 2.507, -15.213], [-4.486, 8.886, -15.181], [-1.566, 8.524, -15.15], [-2.032, 5.736, -15.168], [-4.868, 6.11, -15.132], [-3.121, 7.39, -13.186], [-2.952, 10.17, -13.137], [-6.542, 4.894, -13.14], [-1.398, 1.291, -13.108], [-0.974, 4.414, -13.104], [-3.692, 4.326, -13.103], [1.804, 3.816, -12.997], [0.057, 6.995, -12.968], [2.542, 6.361, -12.002], [-3.636, 1.932, -11.656], [-4.319, 6.23, -11.261], [0.213, 2.278, -11.181], [-1.519, 8.435, -11.19], [-5.916, 3.106, -10.861], [-1.776, 5.737, -10.485], [-4.119, 8.734, -10.312], [1.024, 6.14, -10.036], [-1.95, 1.939, -9.843], [-6.112, 6.09, -9.508], [-1.986, 7.806, -8.665], [1.98, 7.926, -8.529], [-1.984, 3.981, -8.511], [-5.955, 3.916, -8.497], [1.962, 4.232, -8.418], [-0.027, 8.086, -7.143], [3.988, 7.967, -7.126], [-3.951, 3.976, -7.08], [-3.946, 8.033, -7.108], [-0.073, 4.027, -7.006], [-4.019, 2.005, -5.648], [-4.005, 6.011, -5.696], [-3.988, 10.015, -5.664], [0.012, 1.97, -5.682], [-0.019, 6.07, -5.671], [2.005, 6.015, -4.253], [-2.005, 2.005, -4.253], [-2.005, 6.015, -4.253], [-2.005, 10.024, -4.253], [-6.015, 6.015, -4.253], [2.005, 8.019, -2.835], [-2.005, 4.01, -2.835], [-2.005, 8.019, -2.835], [-6.015, 4.01, -2.835], [2.005, 4.01, -2.835], [-4.01, 8.019, -1.418], [4.01, 8.019, -1.418], [0.0, 4.01, -1.418], [0.0, 8.019, -1.418], [-4.01, 4.01, -1.418], [-4.01, 10.024, 0.0], [0.0, 2.005, 0.0], [0.0, 6.015, 0.0], [-4.01, 2.005, 0.0], [-4.01, 6.015, 0.0], [-2.005, 6.015, 1.418], [-2.005, 10.024, 1.418], [-6.015, 6.015, 1.418], [2.005, 6.015, 1.418], [-2.005, 2.005, 1.418], [-2.005, 8.019, 2.835], [-6.015, 4.01, 2.835], [2.005, 4.01, 2.835], [2.005, 8.019, 2.835], [-2.005, 4.01, 2.835], [0.0, 4.01, 4.253], [0.0, 8.019, 4.253], [-4.01, 4.01, 4.253], [-4.01, 8.019, 4.253], [0.0, 0.0, 4.253], [0.033, 6.004, 5.67], [-4.016, 2.004, 5.664], [-4.047, 6.02, 5.664], [-4.012, 10.014, 5.661], [0.049, 2.016, 5.685], [-2.015, 6.023, 7.009], [-1.984, 1.994, 7.037], [-2.019, 10.041, 7.09], [2.037, 5.951, 7.126], [-5.99, 6.021, 7.197], [-2.187, 4.008, 8.393], [-2.071, 8.005, 8.407], [2.179, 8.002, 8.464], [-6.096, 4.0, 8.588], [1.986, 4.018, 8.671], [0.118, 7.931, 9.613], [-0.223, 4.059, 9.734], [-4.085, 3.865, 9.949], [-0.006, 0.044, 10.162], [-2.318, 7.973, 11.013], [-5.628, 8.474, 11.188], [-0.052, 9.77, 11.239], [-0.041, 6.015, 11.234], [-0.419, 2.339, 11.535], [-3.713, 5.691, 11.536], [-3.848, 10.285, 11.945], [-1.824, 4.423, 13.199], [-2.39, 1.459, 13.294], [1.564, 6.51, 13.349], [-7.574, 4.71, 13.384], [0.96, 3.669, 13.485], [-1.418, 9.932, 13.471], [-4.236, 7.6, 13.498], [-4.716, 4.683, 13.604], [-1.445, 7.187, 13.699], [-3.454, 3.059, 15.404], [-0.705, 2.628, 15.425], [-0.251, 5.438, 15.46], [0.14, 8.302, 15.487], [-5.91, 6.256, 15.5], [-3.074, 5.858, 15.508], [2.904, 7.85, 15.553], [-5.471, 9.056, 15.565], [-6.335, 3.468, 15.625], [-2.692, 8.682, 15.649], [-1.057, 9.908, 17.614], [0.506, 1.069, 17.625], [-1.881, 4.249, 17.577], [-4.298, 7.461, 17.633], [1.32, 6.658, 17.6], [-1.478, 7.074, 17.561], [-3.896, 10.281, 17.668], [-2.278, 1.455, 17.544], [-4.682, 4.675, 17.565], [0.917, 3.857, 17.544], [-2.679, 8.678, 19.66], [2.92, 7.872, 19.68], [-3.487, 3.077, 19.656], [-5.889, 6.269, 19.674], [-0.269, 5.453, 19.653], [0.128, 8.268, 19.652], [-6.298, 3.467, 19.672], [-0.688, 2.656, 19.665], [-3.068, 5.876, 19.655], [2.526, 5.069, 19.683], [-1.067, 9.892, 21.698], [0.523, 1.078, 21.726], [-1.869, 4.252, 21.722], [-4.283, 7.466, 21.716], [1.316, 6.661, 21.754], [-1.481, 7.08, 21.704], [-3.881, 10.281, 21.708], [-2.281, 1.447, 21.8], [-4.684, 4.674, 21.782], [0.929, 3.87, 21.809]]}}], "notes_on_the_results": {"notes": ["in cells 1 and 2 the two interfaces together are rich in the semiconductor's anions, as the search could choose among a face's endings and add atoms; a real contact with fewer to draw on could have another barrier", "in all of its cells the two crystals have mixed, so the interface isn't abrupt: the barrier there is that of the mixed layer found, and not of the contact's own crystal and face, and the interface energy includes the heat of that reaction, as far as this thin cell and short search let it go", "the search could add or remove atoms at the chemical potentials given, as if from a reservoir, and the interface energy includes what that gained; had the two crystals been their only source, with pure elements left over, the same cells would give 1.37 J/m², or less if those elements reacted in turn", "the calculated gap is 0.2 to 0.4 eV narrower than the measured one"]}, "run_times": ["structure search with the learned potential PET-MAD, 2 runs (125 to 154 atoms): 800 to 991 s each on 16 vCPUs (AMD EPYC).", "r²SCAN relaxation in our DFT code, 2 runs (125 to 154 atoms): 116 to 155 s each on 16 vCPUs (AMD EPYC, Intel Xeon).", "r²SCAN single point in our DFT code (125 atoms): 524 s on 16 vCPUs (AMD EPYC).", "r²SCAN single point in our DFT code (154 atoms): 115 s on 60 vCPUs (AMD EPYC)."]}